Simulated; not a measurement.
{"formula": "La3SiTe2", "space_group": "Fddd", "property": "Bader charges", "method": {"name": "r²SCAN+rVV10, with Bader's analysis of the density", "program": "our DFT code", "known_error": "In our tests on over 100 crystals, our DFT code's and VASP's mean charges of an element differed by 0.01 e in the median, and by about 0.3 e at most, in perchlorates, where our DFT code's match a calculation with all the electrons."}, "notes": ["A Bader charge is not an oxidation state: in a salt it's usually smaller, and in an alloy it also counts how the atoms share the space.", "Our own script averages the atoms' charges, and gives any maximum of the density on a bond between two like atoms of a non-metal or metalloid to those atoms.", "Electrons between the atoms, as in an electride, count as an atom's unless the density has a maximum there.", "The values leave out spin–orbit coupling."], "structure": {"origin_choice": 2, "cell": {"a": 9.098, "b": 12.803, "c": 27.029}, "sites": [["La", "16e", 0.3521, 0.125, 0.125], ["La", "32h", 0.1142, 0.3645, 0.2125], ["Si", "16g", 0.125, 0.125, 0.0414], ["Te", "16g", 0.125, 0.125, 0.3776], ["Te", "16g", 0.125, 0.125, 0.5443]], "relaxed_in": "r²SCAN+rVV10", "starting_structure": "a calculated one from the Alexandria database"}, "values": {"mean_charges_e": {"La": 1.55, "Si": -1.96, "Te": -1.35}, "mean_basin_volumes_Å3": {"La": 24.4, "Si": 37.8, "Te": 42.9}}, "ground_state": {"method": "r²SCAN+rVV10", "program": "our DFT code", "energy_above_hull_meV_per_atom": 0, "magnetic_order": "none"}, "run_times": {"this_property": ["Our DFT code, r²SCAN+rVV10 single point with Bader charges (24 atoms, 135 k-points): 39 s on 16 vCPUs (AMD EPYC)."]}}